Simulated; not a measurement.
{"formula": "AgInTeSe", "space_group": "Cc", "property": "point defect", "of": {"defect": "In on Ag's site"}, "method": {"name": "HSE06 supercell at one k-point, with the atoms held where r²SCAN+rVV10 left them after a search in PBEsol, and corrected for its size", "program": "VASP 6.6.1, with our DFT code for the band gap and the permittivities, and pydefect 0.10.1 for the correction"}, "notes": ["Charges from +2 to 0 were calculated, in a supercell of 48 atoms whose images lie 11.7 Å apart. There, at one mean-value k-point, away from Γ, VASP relaxed twelve defect structures with PBEsol, and then, with r²SCAN+rVV10, the best at each charge that the defect held. A relaxation stops, often at its first step in the second functional, once it is predicted to gain under 4 meV more in the first or 8 meV in the second, and that gain is counted. One that runs out of steps may have up to 50 meV left. The size correction (after Kumagai and Oba) uses a static permittivity of 10.3 to 11.2 by axis, from our DFT code's perturbation theory with r²SCAN. That functional gives this crystal a direct gap of only 0.48 eV, so the permittivity is a rough one, from a coarse k-mesh that avoids the points of high symmetry.", "Only the nearest neighbours are listed, so longer bonds may be left out.", "A shallow level's depth isn't the hybrid's own, since the model takes its mass and permittivity from the study in r²SCAN.", "The remaining notes are on the crystal's structure and ground state.", "r²SCAN+rVV10 puts Cu's and Ag's filled d levels too high, so such a compound's gap is typically 0.6 to 1.1 eV too narrow, and can close.", "With spin–orbit coupling a gap in r²SCAN+rVV10 is usually too narrow, so it needn't be nearer the real one than the gap without."], "caution": "Some of these results are doubtful; see the notes after them.", "structure": {"cell": {"a": 8.888, "b": 8.899, "c": 7.527, "beta": 125.23}, "sites": [["Ag", "4a", 0, 0.1396, 0], ["In", "4a", 0.0198, 0.383, 0.4984], ["Te", "4a", 0.135, 0.1214, 0.7482], ["Se", "4a", 0.1362, 0.3796, 0.2495]], "relaxed_in": "r²SCAN+rVV10", "starting_structure": "a calculated one from the Open Quantum Materials Database"}, "values": {"host_band_gap_eV": 0.92, "stable_charges": [2, 1, 0], "further_charges_may_be_stable": true, "transition_levels": [{"charges": "+2/+1", "above_valence_band_eV": 0.88, "below_conduction_band_eV": 0.04, "kind": "shallow donor"}, {"charges": "+1/0", "above_valence_band_eV": 0.91, "below_conduction_band_eV": 0.01, "kind": "shallow donor"}]}, "ground_state": {"method": "r²SCAN+rVV10", "program": "our DFT code", "energy_above_hull_meV_per_atom": 7, "magnetic_order": "none"}, "notes_on_the_results": {"notes": ["VASP then ran HSE06 on three of the defect's structures and on the perfect cell, with the atoms held. Those are the states that were stable in r²SCAN or might become so, and the hybrid hasn't tested any other charge. The valence-band top is the perfect cell's highest level, moved by r²SCAN's step from its k-point to the true top, and the gap of 0.9 eV is HSE06's by our DFT code. These values leave out spin–orbit coupling, which narrows the ground state's gap by 0.10 eV.", "As the Fermi level rises through the gap, the defect's charge goes from +2 to +1, then 0. (+2/+1) is shallow: no deeper state of its electron was found, and a hydrogen-like model with a calculated band mass of 0.09 free-electron masses binds it by roughly 0.043 eV. (+1/0) is shallow: no deeper state of its electron was found, and a hydrogen-like model with a calculated band mass of 0.09 free-electron masses binds it by roughly 0.011 eV. No negative state was found to be stable in the gap.", "Counting from the valence-band top, the study from r²SCAN+rVV10's energies, in the same gap, has (+2/+1) shallow, about 0.043 eV from the conduction-band bottom by a hydrogen-like model; (+1/0) at 0.89 eV.", "At a charge of +2, it has 2 Se at 2.63 Å and 2 Te at 2.79 Å, where Ag had 2 Se at 2.64 Å and 2 Te at 2.78 Å.", "No run was made at a negative charge, since the search stops where PBEsol shows no level of the defect's own for more electrons, so such a state isn't ruled out."], "on_the_method": {"known_error": "This sort of defect wasn't checked systematically, but donors' levels deeper than 0.1 eV were 0.3 eV from measured ones on average, and anion vacancies' 0.5 eV."}}, "run_times": {"this_property": ["Our DFT code, r²SCAN single point, 2 runs (8 atoms): 12 s (36 k-points) and 30 s (180 k-points) on 4 vCPUs (AMD EPYC).", "Our DFT code, r²SCAN single point with band energies (8 atoms, 100 k-points, bands at 146 k-points): 18 s on 16 vCPUs (AMD EPYC).", "Our DFT code, r²SCAN single point with band energies (8 atoms, 100 k-points, bands at 5 k-points): 19 s on 4 vCPUs (AMD EPYC).", "Our DFT code, HSE06 single point with band energies (8 atoms, 75 k-points, bands at 1 k-point): 2.7 min on 16 vCPUs (AMD EPYC).", "Our DFT code, HSE06 single point (8 atoms, 75 k-points): 2.3 min on 16 vCPUs (AMD EPYC).", "Our DFT code, r²SCAN single point with band energies (8 atoms, 75 k-points, bands at 4 k-points): 14 s on 4 vCPUs (AMD EPYC).", "Our DFT code, r²SCAN DFPT permittivity and Born charges with their ground state (8 atoms, 32 k-points): 2.3 min on 16 vCPUs (AMD EPYC).", "Our DFT code, r²SCAN DFPT Γ-point phonons with their ground state (8 atoms, 32 k-points): 12 min on 16 vCPUs (AMD EPYC).", "pydefect, finite-size charge corrections, 16 runs: 2 s each on 4 vCPUs, summing to 32 s.", "Its runs, timed or not, include those on the perfect crystal, and the semilocal search for the defect's structures."]}}